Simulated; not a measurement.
{"material": "amorphous SiO₂/largely crystalline HfO₂ with an oxide layer of 50% Ho and 50% W", "family": "dipole layers between amorphous silica and largely crystalline hafnia", "design": {"dopant": "W", "codopant": "Ho", "share": 50}, "added_cations_1e14_per_cm2": {"Ho": 3.63, "W": 3.63}, "method": "Learned potentials made this structure. NEP89 quenched the two films, and PET-MAD relaxed them, and then, with every mass set to 25 u, melted the middle of the stack at 5000 K, held it at 3200 K for 4.5 ps, cooled it to 1400 K in 9 ps and then to 100 K, and relaxed it. r²SCAN in our DFT code at 500 eV (PAW, Γ point, dipole correction) then relaxed it for up to 12 steps, towards 0.12 eV/Å. Atoms tagged 0 stayed where the potentials put them, and those tagged 2 moved as one body. The undoped stacks' and crystalline oxides' values were calculated beforehand in our DFT code, with the same PAW files. A threshold shift is the vacuum step of a blank, which is the same stack with a layer of HfO₂, less this stack's. The learned potential is poor for open 4f shells, so it melted Y in place of Ho, and only the DFT relaxation tells the two apart. There Ho is trivalent, with its 4f electrons held in the core, so their levels are left out of the gap.", "check_against_measurements": "This method missed its check: for six elements, differences between mean shifts were 0.32 V off, where 0.25 was allowed and predicting no change gives 0.44. That supports a large change's direction, and not its size. The other quantities are unchecked. No measured shift was compared for Ho. No measured shift was compared for W.", "limits": "There is no silicon channel, gate metal or fixed charge, and the layer was put at the interface by hand. The potentials have no explicit long-range electrostatics. PET-MAD's energies favour large dipoles more than r²SCAN's do, so it probably exaggerates differences between layers. The slab's free faces can set its gap. The melt's height is fixed by an assumed volume for each oxide, which the added thickness mostly repeats.", "note": "This is one small glass. Its step scatters from glass to glass by 0.6 to 1.2 V, depending on the layer, so only the mean of many is a prediction. A state's shares are as our DFT code divides it among the atoms, and another division would give other shares.", "caution": "Some of these results are doubtful; see the notes after them.", "zero_of_the_shifts": "The blank only adds HfO₂ to HfO₂, which should shift nothing, yet its vacuum step lies 0.26 ± 0.05 V from that of the stack with no layer, for an unknown cause. So the zero of these shifts is unsure by about that much, and those from the blank were mostly more negative than the measured ones. This layer's mean shift is negative from the blank and positive from the stack with no layer, so the calculation doesn't show which way it moves a threshold.", "threshold_shift_of_all_cells_V": {"mean": -0.226, "standard_error": 0.082, "cells": 126, "mean_from_the_stack_with_no_layer": 0.037}, "r2SCAN": {"vacuum_step_hafnia_less_silica_eV": -1.551, "slab_gap_eV": 3.203, "highest_filled_state_shares": {"O": 0.96, "Si": 0.0, "Hf": 0.04, "W": 0.0, "Ho": 0.0}, "lowest_empty_state_shares": {"O": 0.38, "Si": 0.0, "Hf": 0.03, "W": 0.55, "Ho": 0.04}, "threshold_shift_V": 0.461, "largest_force_left_eV_per_angstrom": 0.385, "dopants": {"Ho": {"effective_coordination_number": 5.53, "oxygen_bond_angstrom": 2.235, "share_of_its_oxygens_on_Si": 0.05, "share_of_its_oxygens_on_Hf": 0.52}, "W": {"effective_coordination_number": 4.33, "oxygen_bond_angstrom": 1.821, "share_of_its_oxygens_on_Si": 0.06, "share_of_its_oxygens_on_Hf": 0.39}}, "Si_O_Si_bridges": 47, "oxygens_on_one_Si": 2, "O_O_bonds": 0}, "structure_from_the_learned_potentials": {"cell_angstrom": [10.5, 10.5, 30.0], "elements": "O O O Si O O Si Si O O O O O O Si O O Si Si O O O Si O O Si Si Si Si O O O Si Si O O O O O O O O O Si O Si O O O O O O Si Si Si O Si O Si O Si O O Si O Si Si O O O O O O O Hf Hf O O O Hf O O O Hf O Hf Hf O O O O Hf O Hf O O Hf O Hf O Hf O O Hf O Hf O O O O O O Hf O O O O Hf Hf Hf O O O O O Hf O Hf O O O Hf Hf Hf O O Hf O Hf O O O O O O W O O O O W O Ho W O O O O O Ho O Ho O O Ho W O O O O", "tags": "01010100010011000111100111110000001010000111001100110011100000001111001121211112211112222111111121111222212212222111221122211112121121122122112111111111111111111111111111", "positions_angstrom": [[1.491, 1.993, 8.726], [2.719, 4.085, 10.286], [9.067, 2.102, 5.22], [4.576, 9.193, 11.684], [9.126, 8.83, 7.378], [2.452, 5.637, 12.212], [10.117, 4.784, 8.102], [3.852, 3.66, 6.389], [1.049, 8.034, 7.445], [4.685, 8.768, 10.122], [8.272, 7.332, 5.377], [5.706, 0.946, 7.947], [7.308, 2.184, 9.578], [0.307, 10.139, 8.916], [5.2, 6.271, 7.004], [8.322, 10.027, 5.182], [3.523, 3.583, 7.949], [0.662, 0.982, 9.711], [3.174, 4.176, 11.874], [1.958, 1.6, 15.801], [8.811, 8.958, 11.659], [2.605, 4.09, 5.477], [10.39, 8.672, 8.38], [9.827, 1.718, 10.265], [8.939, 6.342, 11.435], [8.357, 2.116, 10.795], [7.52, 9.916, 11.351], [9.444, 4.841, 11.129], [1.323, 4.971, 5.851], [8.034, 4.657, 5.574], [4.728, 7.453, 5.998], [4.507, 6.543, 8.451], [7.152, 0.854, 8.698], [3.943, 8.838, 6.294], [2.557, 7.316, 10.016], [4.949, 4.838, 6.299], [10.163, 4.731, 9.702], [9.481, 3.463, 7.398], [6.614, 1.457, 5.501], [8.233, 0.871, 7.479], [0.058, 4.29, 5.112], [7.338, 10.089, 9.72], [3.71, 1.769, 10.043], [3.8, 7.858, 9.108], [1.112, 4.947, 7.479], [1.286, 8.006, 5.832], [10.082, 2.55, 14.488], [1.571, 0.614, 11.012], [4.82, 10.1, 5.867], [6.773, 6.34, 7.265], [5.255, 7.02, 20.408], [10.025, 7.757, 9.627], [9.26, 3.594, 5.781], [5.319, 1.043, 6.357], [2.841, 2.874, 9.202], [0.688, 9.13, 14.404], [2.993, 1.291, 11.441], [9.29, 6.03, 7.462], [9.034, 8.709, 5.753], [0.013, 8.662, 5.104], [8.076, 6.075, 6.381], [2.578, 8.879, 5.443], [1.52, 6.485, 5.354], [8.101, 0.973, 5.856], [6.178, 9.322, 12.074], [2.327, 7.158, 11.639], [9.79, 7.736, 11.22], [0.768, 7.646, 11.909], [3.565, 8.89, 7.873], [4.25, 2.17, 5.961], [3.96, 0.158, 12.069], [7.858, 0.965, 11.855], [6.899, 5.413, 24.19], [7.484, 4.217, 21.155], [4.187, 5.65, 24.29], [4.054, 5.201, 20.545], [6.055, 4.322, 16.392], [0.426, 8.658, 19.056], [2.23, 4.044, 20.896], [4.304, 1.748, 24.329], [8.211, 0.299, 24.332], [3.516, 8.097, 12.323], [0.554, 1.652, 18.791], [7.78, 9.611, 17.57], [8.994, 0.078, 16.503], [6.969, 7.341, 23.503], [1.405, 3.606, 22.72], [5.266, 7.363, 24.722], [10.485, 3.531, 24.309], [1.101, 10.128, 17.076], [2.722, 5.615, 18.856], [4.665, 8.932, 20.643], [4.831, 3.344, 20.898], [9.444, 8.767, 20.546], [8.292, 1.328, 21.936], [3.232, 8.754, 15.768], [9.562, 9.121, 24.125], [2.696, 6.728, 21.325], [1.177, 3.841, 18.99], [0.28, 3.938, 17.232], [9.452, 1.589, 20.279], [8.028, 8.099, 24.896], [8.314, 6.224, 22.359], [9.177, 5.15, 23.883], [5.694, 1.997, 22.896], [1.621, 10.405, 19.15], [2.718, 2.157, 23.247], [4.898, 5.438, 22.475], [5.559, 0.302, 20.794], [2.333, 5.063, 23.726], [2.982, 0.04, 24.489], [8.486, 9.054, 22.414], [6.389, 3.919, 22.741], [3.073, 3.055, 18.18], [3.317, 9.433, 22.161], [8.202, 7.227, 19.974], [10.26, 6.81, 24.369], [4.177, 8.977, 23.959], [6.524, 6.81, 18.747], [1.602, 7.134, 19.681], [4.634, 3.698, 24.804], [5.495, 0.058, 24.449], [8.022, 3.338, 23.788], [8.157, 2.881, 16.538], [8.02, 7.637, 17.377], [9.049, 5.376, 20.641], [2.802, 0.916, 20.458], [9.389, 1.842, 23.666], [3.088, 8.751, 19.243], [0.21, 0.393, 24.277], [0.179, 7.265, 21.191], [4.623, 9.157, 17.278], [6.831, 0.158, 22.823], [4.521, 1.755, 19.827], [10.015, 3.542, 20.187], [2.88, 7.391, 24.185], [1.691, 0.261, 22.756], [0.923, 7.209, 16.59], [1.297, 6.868, 22.978], [5.802, 8.812, 22.556], [0.312, 1.924, 22.169], [10.47, 5.069, 22.291], [0.839, 8.837, 23.092], [3.598, 0.51, 17.839], [6.151, 9.911, 16.469], [1.43, 8.798, 15.906], [8.59, 10.252, 19.426], [8.338, 3.659, 11.295], [0.362, 10.372, 20.879], [10.348, 4.477, 12.449], [3.465, 2.053, 16.531], [9.541, 5.37, 15.024], [4.106, 5.213, 17.181], [7.074, 3.425, 17.816], [0.157, 5.748, 19.14], [7.984, 2.38, 19.045], [4.628, 4.242, 12.549], [7.573, 3.771, 13.837], [4.759, 1.534, 15.406], [10.269, 1.75, 16.584], [3.569, 3.761, 15.656], [9.648, 5.943, 17.153], [5.419, 5.012, 18.907], [5.591, 2.296, 18.094], [5.42, 3.416, 14.376], [9.317, 4.012, 13.941], [5.947, 8.947, 18.91], [7.94, 5.06, 18.446], [5.062, 7.161, 17.259], [2.704, 2.615, 12.37]]}, "structure_after_r2SCAN": {"cell_angstrom": [10.5, 10.5, 30.0], "elements": "O O O Si O O Si Si O O O O O O Si O O Si Si O O O Si O O Si Si Si Si O O O Si Si O O O O O O O O O Si O Si O O O O O O Si Si Si O Si O Si O Si O O Si O Si Si O O O O O O O Hf Hf O O O Hf O O O Hf O Hf Hf O O O O Hf O Hf O O Hf O Hf O Hf O O Hf O Hf O O O O O O Hf O O O O Hf Hf Hf O O O O O Hf O Hf O O O Hf Hf Hf O O Hf O Hf O O O O O O W O O O O W O Ho W O O O O O Ho O Ho O O Ho W O O O O", "tags": "01010100010011000111100111110000001010000111001100110011100000001111001121211112211112222111111121111222212212222111221122211112121121122122112111111111111111111111111111", "positions_angstrom": [[1.491, 1.993, 8.726], [2.745, 4.089, 10.281], [9.067, 2.102, 5.22], [4.627, 9.194, 11.67], [9.126, 8.83, 7.378], [2.573, 5.64, 12.226], [10.117, 4.784, 8.102], [3.852, 3.66, 6.389], [1.049, 8.034, 7.445], [4.722, 8.761, 10.111], [8.272, 7.332, 5.377], [5.706, 0.946, 7.947], [7.306, 2.183, 9.573], [0.315, 10.132, 8.944], [5.2, 6.271, 7.004], [8.322, 10.027, 5.182], [3.523, 3.583, 7.949], [0.67, 0.989, 9.727], [3.292, 4.184, 11.838], [2.777, 2.06, 15.788], [8.863, 8.972, 11.657], [2.605, 4.09, 5.477], [10.39, 8.672, 8.38], [9.834, 1.733, 10.26], [8.99, 6.345, 11.487], [8.366, 2.141, 10.786], [7.566, 9.926, 11.349], [9.452, 4.832, 11.151], [1.323, 4.971, 5.851], [8.034, 4.657, 5.574], [4.728, 7.453, 5.998], [4.507, 6.543, 8.451], [7.152, 0.854, 8.698], [3.943, 8.838, 6.294], [2.584, 7.334, 10.034], [4.949, 4.838, 6.299], [10.154, 4.748, 9.704], [9.481, 3.463, 7.398], [6.614, 1.457, 5.501], [8.233, 0.871, 7.479], [0.058, 4.29, 5.112], [7.362, 10.089, 9.718], [3.726, 1.771, 10.02], [3.817, 7.864, 9.109], [1.112, 4.947, 7.479], [1.286, 8.006, 5.832], [10.923, 2.812, 14.489], [1.594, 0.67, 11.03], [4.82, 10.1, 5.867], [6.773, 6.34, 7.265], [6.184, 7.465, 20.294], [10.058, 7.75, 9.637], [9.26, 3.594, 5.781], [5.319, 1.043, 6.357], [2.84, 2.873, 9.198], [1.58, 9.743, 14.271], [3.042, 1.306, 11.438], [9.29, 6.03, 7.462], [9.034, 8.709, 5.753], [0.013, 8.662, 5.104], [8.076, 6.075, 6.381], [2.578, 8.879, 5.443], [1.52, 6.485, 5.354], [8.101, 0.973, 5.856], [6.226, 9.312, 12.066], [2.381, 7.158, 11.654], [9.836, 7.732, 11.232], [0.818, 7.637, 11.935], [3.565, 8.89, 7.873], [4.25, 2.17, 5.961], [4.006, 0.154, 12.03], [7.874, 0.979, 11.841], [7.847, 5.863, 24.087], [8.424, 4.656, 21.034], [5.135, 6.1, 24.186], [5.004, 5.651, 20.442], [6.917, 4.656, 16.261], [1.366, 9.091, 18.96], [3.17, 4.514, 20.787], [5.252, 2.197, 24.226], [9.159, 0.748, 24.228], [3.583, 8.093, 12.328], [1.529, 2.119, 18.732], [8.646, 10.062, 17.46], [9.842, 0.537, 16.393], [7.917, 7.79, 23.4], [2.353, 4.056, 22.617], [6.214, 7.813, 24.619], [11.433, 3.98, 24.206], [1.947, 10.595, 17.014], [3.659, 6.069, 18.736], [5.602, 9.386, 20.542], [5.763, 3.79, 20.799], [10.366, 9.204, 20.43], [9.236, 1.785, 21.822], [4.066, 9.207, 15.697], [10.51, 9.57, 24.022], [3.633, 7.174, 21.219], [2.105, 4.293, 18.908], [1.258, 4.405, 17.13], [10.375, 2.04, 20.152], [8.976, 8.548, 24.793], [9.262, 6.673, 22.255], [10.125, 5.6, 23.78], [6.642, 2.446, 22.793], [2.549, 10.838, 19.066], [3.666, 2.606, 23.144], [5.845, 5.887, 22.372], [6.499, 0.754, 20.691], [3.281, 5.512, 23.623], [3.93, 0.489, 24.386], [9.434, 9.504, 22.311], [7.337, 4.368, 22.638], [4.061, 3.497, 18.127], [4.256, 9.877, 22.062], [9.128, 7.662, 19.874], [11.208, 7.26, 24.266], [5.125, 9.427, 23.856], [7.458, 7.258, 18.637], [2.523, 7.566, 19.584], [5.582, 4.147, 24.701], [6.443, 0.507, 24.346], [8.97, 3.787, 23.685], [9.183, 3.547, 16.285], [8.935, 8.092, 17.284], [10.0, 5.83, 20.554], [3.757, 1.341, 20.36], [10.336, 2.292, 23.563], [4.027, 9.19, 19.128], [1.157, 0.842, 24.173], [1.103, 7.707, 21.092], [5.493, 9.547, 17.174], [7.779, 0.607, 22.72], [5.466, 2.209, 19.721], [10.95, 3.996, 20.101], [3.828, 7.84, 24.082], [2.639, 0.71, 22.653], [1.668, 7.722, 16.366], [2.245, 7.317, 22.874], [6.75, 9.261, 22.453], [1.265, 2.374, 22.071], [11.415, 5.513, 22.189], [1.787, 9.286, 22.989], [4.515, 0.955, 17.742], [7.004, 10.287, 16.342], [2.258, 9.318, 15.776], [9.506, 10.686, 19.325], [8.314, 3.691, 11.248], [1.287, 10.816, 20.767], [10.441, 4.441, 12.392], [4.306, 2.473, 16.467], [10.161, 5.712, 14.929], [5.037, 5.627, 17.094], [8.006, 3.909, 17.622], [1.075, 6.196, 19.025], [9.114, 2.807, 18.7], [4.807, 4.273, 12.388], [8.134, 3.824, 13.848], [5.53, 1.955, 15.26], [11.102, 2.201, 16.604], [4.395, 4.197, 15.594], [10.565, 6.347, 16.997], [6.364, 5.434, 18.785], [6.626, 2.701, 18.042], [5.964, 3.76, 14.116], [9.856, 4.16, 14.134], [6.856, 9.399, 18.799], [8.837, 5.517, 18.284], [5.975, 7.569, 17.152], [2.843, 2.644, 12.365]]}, "notes_on_the_results": {"known_limit": "Where our DFT code holds a lanthanide's 4f shell in the core, it uses pslibrary's PAW files with an added f projector. That projector was set by agreement with VASP, so a repeat in VASP isn't wholly independent. "}, "run_times": ["melt and quench of 2 cells with the learned potential PET-MAD, 64 runs (170 atoms): 2,266 to 6,085 s each on 4 vCPUs (AMD EPYC, Intel Xeon).", "r²SCAN relaxation in our DFT code, 127 runs (170 atoms): 151 to 2,371 s each on 16 vCPUs (AMD EPYC, Intel Xeon).", "HSE06 single point in our DFT code, 4 runs (170 atoms): 523 to 592 s each on 16 vCPUs (AMD EPYC)."]}